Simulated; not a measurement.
{"formula": "BaAg2HfSe4", "space_group": "I222", "property": "piezoelectric response", "method": {"name": "r²SCAN+rVV10, from the Berry phases and stresses of strained cells, the Born charges and the vibrations at Γ, at 0 K, with the response to a field in r²SCAN", "program": "dft", "known_error": "In our tests of r²SCAN on three crystals like wurtzite, d₃₃ was 2 to 20% from the measured one, and a soft crystal's coefficients, or those whose electrons' and atoms' parts largely cancel, can be much further off."}, "notes": ["The coefficients are the independent ones of one domain, in Voigt's notation, with x along a and y in the plane of a and b. e is for a held strain, and d for a free crystal. Both change sign in the inverted crystal.", "The values leave out spin–orbit coupling.", "The remaining notes are on the crystal's structure and ground state.", "r²SCAN+rVV10 puts Cu's and Ag's filled d levels too high, so such a compound's gap is typically 0.6 to 1.1 eV too narrow, and can close."], "caution": "Some of these results are doubtful; see the notes after them.", "structure": {"cell": {"a": 6.865, "b": 7.573, "c": 8.509}, "sites": [["Ag", "4i", 0, 0, 0.333], ["Ba", "2b", 0.5, 0, 0], ["Hf", "2d", 0, 0.5, 0], ["Se", "8k", 0.1996, 0.2998, 0.8271]], "relaxed_in": "r²SCAN+rVV10", "starting_structure": "a calculated one from the Alexandria database"}, "values": {"largest_longitudinal_e_C_per_m2": 0.23, "largest_longitudinal_d_pC_per_N": 13.2, "largest_shear_d_pC_per_N": 46.3, "size_of_hydrostatic_d_pC_per_N": 0.0, "largest_longitudinal_g_mV_m_per_N": 110, "largest_thickness_coupling_k2_percent": 0.8, "largest_shear_thickness_coupling_k2_percent": null, "largest_clamped_film_e31f_C_per_m2": 0.39, "largest_harvesting_figure_GPa": 1.2, "e_C_per_m2": {"e14": 0.12, "e25": 0.29, "e36": 0.18}, "d_pC_per_N": {"d14": 11.7, "d25": 46.3, "d36": 10.5}, "elastic_constants_GPa": {"C11": 72.5, "C12": 33.4, "C13": 27.9, "C22": 47.5, "C23": 23.8, "C33": 52.8, "C44": 9.9, "C55": 6.2, "C66": 17.4}}, "ground_state": {"method": "r²SCAN+rVV10", "program": "dft", "energy_above_hull_meV_per_atom": 91, "magnetic_order": "none"}, "notes_on_the_results": {"notes": ["The longitudinal e is largest in size along (x, y, z) = (0.58, 0.58, 0.58), at +0.23 C/m². Of that, −0.41 comes from the electrons with the atoms held, and +0.64 from the atoms' shifts.", "A plate's most nearly longitudinal thickness vibration has a coupling k² of up to 0.8%, with the plate's normal along (x, y, z) = (0.53, 0.56, 0.64). Along it, the static permittivity with the cell held is 13.0, and the stiffness against stretching is 51 GPa. A shear thickness vibration's k² is too unsure to count as a result, since a small error in the forces would change it by more than a quarter.", "In a film that its substrate holds in the plane, the transverse coefficient e₃₁,f, which is the charge on its faces for a stretch in the plane, is up to 0.39 C/m² in size, with the film's normal along (x, y, z) = (0.46, 0.76, 0.45). With that normal, e₃₁,f is −0.39 C/m² for a stretch along (x, y, z) = (0.72, −0.04, −0.69), against −0.06 for one across that. Of the −0.39, +0.55 comes from the electrons with the atoms held, and −0.94 from the atoms' shifts. The harvesting figure e₃₁,f²/ε is up to 1.2 GPa, with the normal along (x, y, z) = (0.48, 0.74, 0.47), where e₃₁,f is 0.38 C/m² in size and the film's relative permittivity is 13.9.", "In size, the largest longitudinal d is 13.2 pC/N, along (x, y, z) = (0.58, 0.58, 0.58). The largest voltage coefficient g of a plate with electrodes on its faces, which is d over the free crystal's permittivity, both along its normal, is 110 mV m/N, along (x, y, z) = (0.60, 0.54, 0.59). The largest shear coefficient of any cut is 46.3 pC/N in size, with the field along b, and the shear in the plane normal to the field. The crystal isn't polar, so an equal pressure on all sides gives no polarisation.", "Those oversensitive figures came out as follows: the shear k² 4.2%."]}, "run_times": {"this_property": ["r²SCAN+rVV10 finite-difference Γ-point phonons with their ground state (8 atoms, 108 k-points): 50 s on 16 vCPUs (AMD EPYC).", "r²SCAN DFPT permittivity and Born charges with their ground state (8 atoms, 108 k-points, further k-points of its own for the field's response): 54 s on 16 vCPUs (AMD EPYC).", "r²SCAN+rVV10 single point with Berry-phase polarisation, 7 runs (8 atoms, 5×5×5 k-mesh): 33 to 49 s each on 4 vCPUs (Intel Xeon), summing to 4.9 min.", "Together these used 47 vCPU-minutes."]}}